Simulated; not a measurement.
{"formula": "YCuMnTe3", "space_group": "Cmcm", "property": "phonon spectrum", "method": {"name": "harmonic phonons by finite displacements in r²SCAN+rVV10", "program": "The DFT code for the forces and phonopy 4.13 for the interpolation, with our own scripts for the force constants and sums", "known_error": "In our tests of r²SCAN on magnetic insulators, mostly with a U, the highest optical frequency at Γ, without any longitudinal shift, was typically 1% from the measured one and at worst 35% (17 crystals), and the entropy, which lacks the spins' part, up to 22% too low (4)."}, "notes": ["The force constants are from frozen waves at 6 distinct wavevectors, on a superlattice that is at least 8 Å across.", "The sums over the modes are given whether or not the crystal survives to each temperature, and leave out anharmonicity, thermal expansion and the spins' part.", "An instability between the calculated wavevectors could be missed, as could a weak one to a uniform strain.", "The Debye temperature is that of a Debye spectrum with the same mean frequency, and can lie far from the usual one, which rests on the sound waves.", "The dispersion's lines are in the reciprocal axes of the conventional cell, and run from Γ up to the wave that doubles the primitive cell. A point with * is interpolated, which is least sure for the lowest branches, and can make a real mode imaginary. On a superlattice under 10 Å across, a low mode with * can be off by half or more, as one was in our test of HfVGe. Without the LO–TO splitting, its longitudinal modes may be too low at ζ = 0, and any interpolated point is less sure.", "Wavevectors q are in the reciprocal axes of the conventional cell. After ≡ comes the shortest equivalent one.", "The values leave out spin–orbit coupling.", "The remaining notes are on the crystal's structure and ground state.", "The ground state's two gaps alone don't show whether spin–orbit coupling has inverted the bands.", "Without a U, the gap in r²SCAN+rVV10 of a compound with moments on an open d shell can be several times too narrow.", "With spin–orbit coupling a gap in r²SCAN+rVV10 is usually too narrow, unless the bands are inverted, so it needn't be nearer the real one than the gap without.", "r²SCAN+rVV10 can choose the wrong magnetic order, or give one to a crystal that really has none."], "caution": "Some of these results are doubtful; see the notes after them.", "values": {"has_imaginary_modes": false, "highest_frequency_cm-1": 218, "optical_frequencies_at_gamma_cm-1": [36, 44, 46, 59, 60, 60, 65, 83, 85, 85, 88, 92, 110, 110, 112, 112, 115, 115, 126, 128, 130, 132, 142, 144, 147, 156, 180, 182, 186, 188, 198, 198, 199], "frequencies_at_zone_boundary_cm-1": {"q = (1, 0, 0) ≡ (0, 1, 0)": [12, 17, 34, 37, 44, 47, 53, 56, 61, 68, 80, 83, 85, 86, 92, 107, 111, 112, 114, 115, 125, 127, 128, 130, 130, 142, 144, 147, 162, 177, 179, 185, 192, 197, 198, 205], "q = (0, 0, 1/2)": [20, 20, 24, 24, 47, 47, 57, 57, 71, 71, 76, 76, 86, 86, 99, 99, 111, 111, 114, 114, 121, 121, 130, 130, 143, 143, 152, 152, 177, 177, 184, 184, 196, 196, 198, 198], "q = (1, 0, 1/2) ≡ (0, 1, 1/2)": [27, 27, 27, 27, 51, 51, 58, 58, 66, 66, 77, 77, 84, 84, 99, 99, 112, 112, 114, 114, 123, 123, 129, 129, 143, 143, 154, 154, 165, 165, 182, 182, 198, 198, 200, 200], "q = (1/2, 1/2, 0)": [46, 48, 58, 61, 65, 66, 66, 74, 78, 82, 85, 85, 96, 98, 103, 108, 111, 112, 113, 118, 120, 127, 130, 141, 143, 146, 150, 151, 158, 161, 165, 168, 190, 194, 211, 218], "q = (1/2, 1/2, 1/2)": [48, 48, 59, 59, 65, 65, 75, 75, 78, 78, 92, 92, 95, 95, 102, 102, 111, 111, 112, 112, 123, 123, 133, 133, 149, 149, 151, 151, 162, 162, 166, 166, 192, 192, 215, 215]}, "dispersion_cm-1": {"(ζ, 0, 0)": {"ζ = 0": [0, 0, 0, 36, 44, 46, 59, 60, 60, 65, 83, 85, 85, 88, 91, 110, 110, 112, 112, 115, 115, 126, 128, 130, 132, 142, 144, 147, 156, 180, 182, 186, 188, 198, 198, 199], "ζ = 1/2*": [46, 48, 58, 61, 64, 66, 68, 74, 78, 82, 84, 85, 95, 99, 102, 108, 111, 112, 113, 118, 120, 127, 130, 141, 143, 146, 150, 151, 158, 161, 165, 168, 190, 194, 211, 218], "ζ = 1": [12, 17, 34, 37, 44, 47, 53, 56, 61, 68, 80, 83, 85, 86, 92, 107, 111, 112, 114, 115, 125, 127, 128, 130, 130, 142, 144, 147, 162, 177, 179, 185, 192, 197, 198, 205]}, "(0, ζ, 0)": {"ζ = 0": [0, 0, 0, 36, 44, 46, 59, 60, 60, 65, 83, 85, 85, 88, 91, 110, 110, 112, 112, 115, 115, 126, 128, 130, 132, 142, 144, 147, 156, 180, 182, 186, 188, 198, 198, 199], "ζ = 1/2*": [8, 12, 23, 36, 45, 45, 56, 58, 61, 67, 81, 84, 85, 87, 92, 108, 112, 112, 112, 115, 120, 127, 127, 130, 131, 142, 144, 147, 159, 179, 179, 186, 190, 198, 198, 202], "ζ = 1": [12, 17, 34, 37, 44, 47, 53, 56, 61, 68, 80, 83, 85, 86, 92, 107, 111, 112, 114, 115, 125, 127, 128, 130, 130, 142, 144, 147, 162, 177, 179, 185, 192, 197, 198, 205]}, "(0, 0, ζ)": {"ζ = 0": [0, 0, 0, 36, 44, 46, 59, 60, 60, 65, 83, 85, 85, 88, 91, 110, 110, 112, 112, 115, 115, 126, 128, 130, 132, 142, 144, 147, 156, 180, 182, 186, 188, 198, 198, 199], "ζ = 1/4*": [9, 12, 26, 32, 35, 52, 57, 60, 64, 68, 77, 85, 86, 87, 92, 105, 110, 112, 113, 114, 117, 124, 129, 131, 142, 143, 147, 153, 156, 180, 181, 189, 190, 198, 198, 199], "ζ = 1/2": [20, 20, 24, 24, 47, 47, 57, 57, 71, 71, 76, 76, 86, 86, 99, 99, 111, 111, 114, 114, 121, 121, 130, 130, 143, 143, 152, 152, 177, 177, 184, 184, 196, 196, 198, 198]}}, "density_of_states": {"bin_width_cm-1": 20, "percent_of_modes": [1, 4, 12, 11, 12, 18, 10, 12, 7, 9, 4]}, "mean_frequency_cm-1": 115, "mean_frequency_by_element_cm-1": {"Y": 127, "Cu": 127, "Mn": 134, "Te": 101}, "debye_temperature_of_the_mean_frequency_K": 221, "widest_gap_cm-1": 0, "zero_point_energy_meV_per_atom": 21.4, "vibrational_free_energy_meV_per_atom": {"50 K": 20, "100 K": 14, "200 K": -14, "298 K": -53, "600 K": -216, "1000 K": -493}, "vibrational_entropy_J_per_K_mol_atoms": {"50 K": 7.1, "100 K": 18.1, "200 K": 33.2, "298 K": 42.8, "600 K": 59.9, "1000 K": 72.6}, "isochoric_heat_capacity_J_per_K_mol_atoms": {"50 K": 11.7, "100 K": 19.6, "200 K": 23.4, "298 K": 24.2, "600 K": 24.8, "1000 K": 24.9}, "isochoric_specific_heat_at_298_K_J_per_g_K": 0.246, "mean_on_site_force_constant_N_per_m": {"Y": 96, "Cu": 74, "Mn": 65, "Te": 89}, "rms_displacement_along_one_axis_at_298_K_Å": {"Y": 0.115, "Cu": 0.14, "Mn": 0.131, "Te": 0.114}, "rms_displacement_along_one_axis_at_0_K_Å": {"Y": 0.044, "Cu": 0.053, "Mn": 0.053, "Te": 0.041}, "rms_displacement_by_axis_at_298_K_Å": {"Y": {"a": 0.104, "b": 0.133, "c": 0.106}, "Cu": {"a": 0.126, "b": 0.133, "c": 0.159}, "Mn": {"a": 0.105, "b": 0.163, "c": 0.117}, "Te": {"a": 0.109, "b": 0.123, "c": 0.111}}}, "structure": {"cell": {"a": 4.131, "b": 14.502, "c": 11.302}, "sites": [["Y", "4a", 0, 0, 0], ["Cu", "4c", 0, 0.479, 0.25], ["Mn", "4c", 0, 0.8669, 0.25], ["Te", "4c", 0, 0.0857, 0.25], ["Te", "8f", 0, 0.3527, 0.0742]], "relaxed_in": "r²SCAN+rVV10", "starting_structure": "a calculated one from the Open Quantum Materials Database"}, "ground_state": {"method": "r²SCAN+rVV10", "program": "dft", "energy_above_hull_meV_per_atom": 83, "magnetic_order": "antiferromagnetic"}, "notes_on_the_results": {"notes": ["No Born charges could be had, so the LO–TO splitting is left out near Γ, and the top of each band of modes may be too low. So may the highest frequency, and any gap between the bands may be too wide or not be real.", "The zone's boundary is listed only where a wave doubles the cell. The softest mode there has 64% of its kinetic energy on Te, 15% on Y and 11% on Cu, and moves the atoms mostly along a.", "The spectrum has no gap wider than 6 cm⁻¹.", "The displacements are rough, since they rest on long waves that slide layers, chains or molecules past one another.", "The forces are those of its calculated antiferromagnetic order at 0 K."]}, "run_times": {"this_property": ["r²SCAN+rVV10 single point, 55 runs (spin-polarised): from 43 s (12 atoms, 192 k-points) to 5.5 min (24 atoms, 96 k-points) on 16 vCPUs, summing to 2.6 h.", "PBEsol+U single point, 5 runs (12 atoms, spin-polarised): from 17 s (20 k-points, light settings) to 2.0 min (160 k-points) on 4 vCPUs (Intel Xeon), summing to 3.6 min.", "PBEsol+U search for the lowest filling of the orbitals, 2 runs (12 atoms, 10 k-points, spin-polarised, light settings): 23 to 27 s each on 4 vCPUs (Intel Xeon).", "PBEsol+U relaxation, 2 runs (12 atoms, spin-polarised): 22 s (108 k-points, 2 steps) and 33 s (81 k-points, 8 steps) on 16 vCPUs (Intel Xeon).", "PBEsol+U single point with band energies (12 atoms, 108 k-points, bands at 100 k-points, spin-polarised): 71 s on 16 vCPUs (Intel Xeon).", "PBEsol+U single point with band energies, 2 runs (12 atoms, 108 k-points, spin-polarised): 56 s (bands at 7 k-points) and 60 s (bands at 8 k-points) on 4 vCPUs (Intel Xeon).", "phonopy, phonon spectrum and thermal properties from given force constants (12 atoms): 1 s on 4 vCPUs (AMD EPYC).", "phonopy, phonon density of states from given force constants (12 atoms): 1 s on 4 vCPUs (AMD EPYC).", "phonopy, phonon dispersion from given force constants (12 atoms): 2 s on 4 vCPUs (AMD EPYC).", "Together these used 43 vCPU-hours."]}}